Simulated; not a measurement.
{"film": "amorphous In–Ga–Zn oxide (In:Ga:Zn = 1:4:1)", "defect": "one added H", "method": "Plane-wave PAW DFT in VASP 6.6.1, with the potentials In_d, Ga_d_GW, Zn, O and H, at 450 eV, in a periodic amorphous cell of about 72 metal atoms, made self-consistent at the one k-point (¼, ¼, ¼). Each run begins with a rough one in PBEsol, which in a charged cell gives a BRMIX warning, as it starts from neutral atoms. Every run is a single point at a structure that r²SCAN relaxed in our DFT code, in a cell that a learned potential had quenched. A defect's structure is a minimum from a search about one site. It needn't be the lowest there, nor its charge the stable one. The cell has one defect for about 100 O, and a uniform background cancels any charge. Its O are matched to the perfect film's by the least movement, which also names any vacant site, and a distance from the defect is from the nearest of that site and its H. r²SCAN and LAK are meta-GGAs, and HSE06 is a screened hybrid. A quadrupole coupling, as NMR sees it, is C_Q = eQV_zz/h, where V_zz is the largest principal value in size of the electric field gradient at the nucleus, with the atoms at rest and no spin. η is that tensor's asymmetry, from 0 to 1, and near 1 the sign of C_Q means little. Q is 2.85783 for ²H, −25.58 for ¹⁷O, 772 for ¹¹⁵In, 107 for ⁷¹Ga and 122 for ⁶⁷Zn, in mb (Pyykkö, Mol. Phys. 116, 1328, 2018), the last good to 8%. The cores are frozen, so their polarisation is left out. The atoms described are any H, any hydroxyl's O, the nearest metal to any H on metal and, where electrons are trapped, the nearby metal or pair of metals whose spheres gain most s electrons in r²SCAN. Beside an H, those must also match the metals that hold the electrons in our DFT code. If that leaves no O or no metal, the most changed one is added, which is that within 4 Å whose 1s level the defect moves most, up or down. In, Ga and Zn count as bonded to O within 2.65, 2.35 and 2.5 Å, and to H within 2.45, 2.2 and 2.25, and H to O within 1.3. Sites with no such form, which can be most of them, give no value. Two sites that lead to one form count once, and a quantity is over those that have it in all its methods.", "film's_making": "The film is modelled by 8 cubic, periodic and stoichiometric cells of 174 atoms, with no surface and no hydrogen of their own. A learned potential cooled each from a melt, at 10 K/ps from 1,900 to 700 K, at no pressure. r²SCAN relaxed the cells to zero pressure, though a cube keeps a shear stress of about 1 GPa, and aged them: it put a vacancy (neutral, and +2) or a proton at each O, or a hydride beside each metal atom, relaxed, undid that and relaxed again, and kept any form that was over 0.04 eV lower with no O–O or metal–metal bond. A wider search can still find lower ones. A sputtered or ALD film isn't made so, and its structure may differ.", "known_errors": "Against PySCF's r²SCAN with all electrons in 11 small molecules, the gradients at In, Ga and Zn were on average 10 to 12% too small with the usual potentials, and 2 to 4% with semicore ones, which free the next s and p shells. With either they were about 4% too small at O, and 3% too large at H. In four cells of amorphous InGaZnO₄, semicore potentials raised In's by 10%, Ga's by 9% and Zn's by 4%. No value here is corrected for that. In five defects' cells with the usual potentials, a cutoff of 600 eV or four k-points moved an element's in r²SCAN by under 1% on average. No larger cell was tried, and no second code has repeated a film.", "lab_check": "Against seven measured couplings of Zn, Ga and O in crystalline oxides and hydroxides, r²SCAN's median miss was 20%, which misses our bar of 15%, LAK's 20% and HSE06's 18%. r²SCAN's were 20 to 26% too small at three Ga, 43% at the one Zn, and up to 17% too large at three O. With semicore potentials, which we tried afterwards, its median miss was 18%. We found none at In or H, or in a film.", "summary_of": "Quadrupole couplings", "density_g/cm³": 5.53, "cells": 8, "the size of ²H's C_Q at a hydroxyl's H at charge +1, in MHz": {"values": 32, "how_many_of_those_are_of_a_form_that": {"leaves a lasting rearrangement of the film": 5, "lies over another that a wider search found at its site": 2}, "mean": {"r²SCAN": 0.245, "LAK": 0.244, "HSE06": 0.246}, "standard_deviation": {"r²SCAN": 0.048, "LAK": 0.05, "HSE06": 0.049}, "least": {"r²SCAN": 0.143, "LAK": 0.138, "HSE06": 0.142}, "most": {"r²SCAN": 0.304, "LAK": 0.305, "HSE06": 0.306}, "mean_by_the_atom's_neighbours,_or_for_a_hydroxyl's_H_by_its_O's": {"Ga2 (7 values)": {"r²SCAN": 0.249, "LAK": 0.249, "HSE06": 0.251}, "GaZn (6 values)": {"r²SCAN": 0.249, "LAK": 0.248, "HSE06": 0.25}, "InGa (6 values)": {"r²SCAN": 0.251, "LAK": 0.251, "HSE06": 0.252}, "InGa2 (3 values)": {"r²SCAN": 0.189, "LAK": 0.186, "HSE06": 0.189}, "InGaZn (4 values)": {"r²SCAN": 0.244, "LAK": 0.243, "HSE06": 0.245}}}, "the size of ²H's C_Q at a hydroxyl's H at charge −1 (with two electrons trapped on metals), in MHz": {"values": 34, "how_many_of_those_are_of_a_form_that": {"leaves a lasting rearrangement of the film": 18, "is of a sort that in HSE06 is almost never as stable as charge +1, except in Ga-rich films with no In": 34, "is shallow in r²SCAN, and may ionise in a larger cell": 6, "lies over another that a wider search found at its site": 5, "relaxes to another structure in HSE06": 1}, "mean": {"r²SCAN": 0.237, "LAK": 0.235, "HSE06": 0.238}, "standard_deviation": {"r²SCAN": 0.054, "LAK": 0.055, "HSE06": 0.054}, "least": {"r²SCAN": 0.089, "LAK": 0.083, "HSE06": 0.087}, "most": {"r²SCAN": 0.314, "LAK": 0.314, "HSE06": 0.317}, "mean_by_the_atom's_neighbours,_or_for_a_hydroxyl's_H_by_its_O's": {"Ga2 (7 values)": {"r²SCAN": 0.221, "LAK": 0.219, "HSE06": 0.222}, "InGa (7 values)": {"r²SCAN": 0.251, "LAK": 0.25, "HSE06": 0.252}, "InGa2 (4 values)": {"r²SCAN": 0.223, "LAK": 0.221, "HSE06": 0.224}, "InGaZn (4 values)": {"r²SCAN": 0.268, "LAK": 0.268, "HSE06": 0.27}}}, "the size of ²H's C_Q at an H on metal at charge −1, in MHz": {"values": 32, "how_many_of_those_are_of_a_form_that": {"is of a sort that usually isn't the lowest at this charge": 32, "leaves a lasting rearrangement of the film": 11, "lies over another that a wider search found at its site": 1}, "mean": {"r²SCAN": 0.067, "LAK": 0.07, "HSE06": 0.069}, "standard_deviation": {"r²SCAN": 0.021, "LAK": 0.022, "HSE06": 0.022}, "least": {"r²SCAN": 0.03, "LAK": 0.032, "HSE06": 0.032}, "most": {"r²SCAN": 0.116, "LAK": 0.119, "HSE06": 0.119}, "mean_by_the_atom's_neighbours,_or_for_a_hydroxyl's_H_by_its_O's": {"Ga (6 values)": {"r²SCAN": 0.075, "LAK": 0.078, "HSE06": 0.076}, "Ga2 (7 values)": {"r²SCAN": 0.089, "LAK": 0.093, "HSE06": 0.092}, "GaZn (8 values)": {"r²SCAN": 0.065, "LAK": 0.068, "HSE06": 0.067}, "In (3 values)": {"r²SCAN": 0.052, "LAK": 0.054, "HSE06": 0.053}}}, "the size of ¹¹⁵In's C_Q at a metal with a share of the trapped electrons at charge −1 (with two electrons trapped on metals), in MHz": {"values": 33, "how_many_of_those_are_of_a_form_that": {"leaves a lasting rearrangement of the film": 17, "is of a sort that in HSE06 is almost never as stable as charge +1, except in Ga-rich films with no In": 33, "is shallow in r²SCAN, and may ionise in a larger cell": 4, "lies over another that a wider search found at its site": 3, "relaxes to another structure in HSE06": 1}, "mean": {"r²SCAN": 304, "LAK": 313, "HSE06": 323}, "standard_deviation": {"r²SCAN": 82, "LAK": 83, "HSE06": 85}, "least": {"r²SCAN": 134, "LAK": 133, "HSE06": 141}, "most": {"r²SCAN": 496, "LAK": 505, "HSE06": 517}, "mean_by_the_atom's_neighbours,_or_for_a_hydroxyl's_H_by_its_O's": {"3 O (9 values)": {"r²SCAN": 356, "LAK": 367, "HSE06": 377}, "4 O (16 values)": {"r²SCAN": 301, "LAK": 311, "HSE06": 320}, "5 O (8 values)": {"r²SCAN": 252, "LAK": 258, "HSE06": 268}}}, "the size of ¹¹⁵In's C_Q at the nearest metal to an H on metal at charge −1, in MHz": {"values": 6, "how_many_of_those_are_of_a_form_that": {"is of a sort that usually isn't the lowest at this charge": 6, "leaves a lasting rearrangement of the film": 3, "lies over another that a wider search found at its site": 1}, "mean": {"r²SCAN": 182, "LAK": 181, "HSE06": 190}, "standard_deviation": {"r²SCAN": 67, "LAK": 66, "HSE06": 70}, "least": {"r²SCAN": 95, "LAK": 95, "HSE06": 99}, "most": {"r²SCAN": 281, "LAK": 280, "HSE06": 295}, "mean_by_the_atom's_neighbours,_or_for_a_hydroxyl's_H_by_its_O's": {"4 O and 1 H (3 values)": {"r²SCAN": 152, "LAK": 151, "HSE06": 159}, "5 O and 1 H (3 values)": {"r²SCAN": 211, "LAK": 211, "HSE06": 221}}}, "the size of ¹⁷O's C_Q at a hydroxyl's O at charge +1, in MHz": {"values": 32, "how_many_of_those_are_of_a_form_that": {"leaves a lasting rearrangement of the film": 5, "lies over another that a wider search found at its site": 2}, "mean": {"r²SCAN": 5.97, "LAK": 6.03, "HSE06": 6.05}, "standard_deviation": {"r²SCAN": 1.16, "LAK": 1.07, "HSE06": 1.2}, "least": {"r²SCAN": 3.12, "LAK": 3.21, "HSE06": 3.2}, "most": {"r²SCAN": 7.74, "LAK": 7.56, "HSE06": 7.89}, "mean_by_the_atom's_neighbours,_or_for_a_hydroxyl's_H_by_its_O's": {"Ga2 (7 values)": {"r²SCAN": 6.23, "LAK": 6.3, "HSE06": 6.3}, "GaZn (6 values)": {"r²SCAN": 6.45, "LAK": 6.41, "HSE06": 6.56}, "InGa (6 values)": {"r²SCAN": 6.99, "LAK": 6.83, "HSE06": 7.14}, "InGa2 (3 values)": {"r²SCAN": 3.83, "LAK": 3.98, "HSE06": 3.88}, "InGaZn (4 values)": {"r²SCAN": 5.26, "LAK": 5.5, "HSE06": 5.29}}}, "the size of ¹⁷O's C_Q at a hydroxyl's O at charge −1 (with two electrons trapped on metals), in MHz": {"values": 34, "how_many_of_those_are_of_a_form_that": {"leaves a lasting rearrangement of the film": 18, "is of a sort that in HSE06 is almost never as stable as charge +1, except in Ga-rich films with no In": 34, "is shallow in r²SCAN, and may ionise in a larger cell": 6, "lies over another that a wider search found at its site": 5, "relaxes to another structure in HSE06": 1}, "mean": {"r²SCAN": 5.75, "LAK": 5.89, "HSE06": 5.81}, "standard_deviation": {"r²SCAN": 1.24, "LAK": 1.18, "HSE06": 1.25}, "least": {"r²SCAN": 2.16, "LAK": 2.47, "HSE06": 2.18}, "mean_by_the_atom's_neighbours,_or_for_a_hydroxyl's_H_by_its_O's": {"Ga2 (7 values)": {"r²SCAN": 6.48, "LAK": 6.42, "HSE06": 6.59}, "InGa (7 values)": {"r²SCAN": 6.08, "LAK": 6.17, "HSE06": 6.14}, "InGa2 (4 values)": {"r²SCAN": 5.38, "LAK": 5.6, "HSE06": 5.45}, "InGaZn (4 values)": {"r²SCAN": 5.69, "LAK": 5.99, "HSE06": 5.68}}}, "the size of ¹⁷O's C_Q at the most changed O within 4 Å at charge −1, in MHz": {"values": 32, "how_many_of_those_are_of_a_form_that": {"is of a sort that usually isn't the lowest at this charge": 32, "leaves a lasting rearrangement of the film": 11, "lies over another that a wider search found at its site": 1}, "mean": {"r²SCAN": 4.48, "LAK": 4.21, "HSE06": 4.64}, "standard_deviation": {"r²SCAN": 1.19, "LAK": 1.11, "HSE06": 1.22}, "least": {"r²SCAN": 1.78, "LAK": 1.67, "HSE06": 1.94}, "most": {"r²SCAN": 6.26, "LAK": 5.87, "HSE06": 6.52}, "mean_by_the_atom's_neighbours,_or_for_a_hydroxyl's_H_by_its_O's": {"Ga2Zn (6 values)": {"r²SCAN": 5.14, "LAK": 4.87, "HSE06": 5.29}, "Ga3 (4 values)": {"r²SCAN": 5.15, "LAK": 4.86, "HSE06": 5.3}, "In2Ga (3 values)": {"r²SCAN": 5.43, "LAK": 4.98, "HSE06": 5.71}, "InGa2 (4 values)": {"r²SCAN": 4.27, "LAK": 4.0, "HSE06": 4.44}, "InGa2Zn (4 values)": {"r²SCAN": 2.71, "LAK": 2.57, "HSE06": 2.85}}}, "the size of ⁶⁷Zn's C_Q at a metal with a share of the trapped electrons at charge −1 (with two electrons trapped on metals), in MHz": {"values": 6, "how_many_of_those_are_of_a_form_that": {"is shallow in r²SCAN, and may ionise in a larger cell": 2, "lies over another that a wider search found at its site": 2, "is of a sort that in HSE06 is almost never as stable as charge +1, except in Ga-rich films with no In": 6, "leaves a lasting rearrangement of the film": 3}, "mean": {"r²SCAN": 17.8, "LAK": 18.7, "HSE06": 19.0}, "standard_deviation": {"r²SCAN": 7.2, "LAK": 7.0, "HSE06": 7.1}, "least": {"r²SCAN": 7.8, "LAK": 9.0, "HSE06": 9.3}, "most": {"r²SCAN": 25.3, "LAK": 26.0, "HSE06": 26.3}}, "the size of ⁶⁷Zn's C_Q at the most changed metal within 4 Å at charge +1, in MHz": {"values": 5, "how_many_of_those_are_of_a_form_that": {"leaves a lasting rearrangement of the film": 2}, "mean": {"r²SCAN": 24.7, "LAK": 25.1, "HSE06": 25.2}, "standard_deviation": {"r²SCAN": 14.3, "LAK": 14.4, "HSE06": 14.3}, "least": {"r²SCAN": 9.9}, "most": {"r²SCAN": 43.9, "LAK": 44.4, "HSE06": 44.6}}, "the size of ⁶⁷Zn's C_Q at the nearest metal to an H on metal at charge −1, in MHz": {"values": 5, "how_many_of_those_are_of_a_form_that": {"is of a sort that usually isn't the lowest at this charge": 5, "leaves a lasting rearrangement of the film": 1}, "mean": {"r²SCAN": 24.3, "LAK": 24.8, "HSE06": 24.8}, "standard_deviation": {"r²SCAN": 5.7, "LAK": 5.8, "HSE06": 5.8}, "least": {"r²SCAN": 15.3, "LAK": 15.6, "HSE06": 15.5}, "most": {"r²SCAN": 30.3, "LAK": 30.7, "HSE06": 30.4}}, "the size of ⁷¹Ga's C_Q at a metal with a share of the trapped electrons at charge −1 (with two electrons trapped on metals), in MHz": {"values": 17, "how_many_of_those_are_of_a_form_that": {"leaves a lasting rearrangement of the film": 11, "is of a sort that in HSE06 is almost never as stable as charge +1, except in Ga-rich films with no In": 17, "is shallow in r²SCAN, and may ionise in a larger cell": 2, "lies over another that a wider search found at its site": 4}, "mean": {"r²SCAN": 22.5, "LAK": 23.5, "HSE06": 23.4}, "standard_deviation": {"r²SCAN": 7.1, "HSE06": 7.4}, "least": {"LAK": 9.0}, "most": {"r²SCAN": 34.3, "LAK": 34.8, "HSE06": 35.4}}, "the size of ⁷¹Ga's C_Q at the most changed metal within 4 Å at charge +1, in MHz": {"values": 24, "how_many_of_those_are_of_a_form_that": {"leaves a lasting rearrangement of the film": 3, "lies over another that a wider search found at its site": 2}, "mean": {"r²SCAN": 19.3, "LAK": 19.4, "HSE06": 20.0}, "standard_deviation": {"r²SCAN": 6.0, "LAK": 6.1, "HSE06": 6.3}, "least": {"r²SCAN": 10.4, "LAK": 10.4, "HSE06": 10.8}, "most": {"r²SCAN": 38.1, "LAK": 38.5, "HSE06": 39.6}, "mean_by_the_atom's_neighbours,_or_for_a_hydroxyl's_H_by_its_O's": {"4 O (15 values)": {"r²SCAN": 18.7, "LAK": 18.8, "HSE06": 19.4}, "5 O (9 values)": {"r²SCAN": 20.3, "LAK": 20.4, "HSE06": 21.0}}}, "the size of ⁷¹Ga's C_Q at the nearest metal to an H on metal at charge −1, in MHz": {"values": 21, "how_many_of_those_are_of_a_form_that": {"leaves a lasting rearrangement of the film": 7, "is of a sort that usually isn't the lowest at this charge": 21}, "mean": {"r²SCAN": 19.2, "LAK": 19.4, "HSE06": 19.7}, "standard_deviation": {"r²SCAN": 6.3, "LAK": 6.3, "HSE06": 6.5}, "least": {"r²SCAN": 5.6, "LAK": 5.7, "HSE06": 5.8}, "most": {"r²SCAN": 31.6, "LAK": 31.5, "HSE06": 32.5}, "mean_by_the_atom's_neighbours,_or_for_a_hydroxyl's_H_by_its_O's": {"3 O and 1 H (7 values)": {"r²SCAN": 17.7, "LAK": 17.7, "HSE06": 18.2}, "4 O and 1 H (10 values)": {"r²SCAN": 20.6, "LAK": 20.8, "HSE06": 21.1}, "5 O and 1 H (4 values)": {"r²SCAN": 18.5, "LAK": 18.8, "HSE06": 18.9}}}}